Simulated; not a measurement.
{"formula": "KTiCl4", "space_group": "C2/c", "property": "orbital make-up of the electronic states", "method": {"name": "r²SCAN+U+rVV10 (U = 1.4 eV on Ti), with Löwdin's projections of the states", "program": "our DFT code", "known_error": "In our tests on eleven compounds of Cr to Ni, VASP's U, which acts on other orbitals than our DFT code's, gave the d states 1 to 9 points more of the valence edge, in one made the lowest empty state another band's, and moved the d states' centre up by up to 0.4 eV and the anion's p down by up to 0.6 in the five where those were compared, while another choice of orbitals often changes a share by 10 to 60% of itself."}, "notes": ["Our DFT code projects the states on free atoms' orbitals, made orthogonal by Löwdin's method, and our own script averages over energy, so counts and shares are approximate.", "A shell's centre is the mean energy of the middle 80% of its filled states, over all its element's atoms, and its marks are the means around their 10% and 90% points. Its count includes its share of the bonds, so a formally empty shell has one too.", "Energies are from the valence-band top, and states are counted down to −17 eV. A shell may have gaps between its marks, so its centre is a mean and needn't be a level. Weight in a distant band can pull a mark far out, and the centre too.", "The U lowers the filled states of the shell that it acts on and raises the empty ones, so these figures depend on its size.", "The shares of the highest filled and the lowest empty state are means over any states that are degenerate with them. Those within 0.3 eV can differ, since a flatter band nearby can outweigh that state.", "The rest of the states lies in shells that aren't named, such as most elements' outer s, or in no orbital, as between the atoms. Most metals' empty p shells aren't projected on, so their neighbours' counts and shares take in part of that weight.", "The remaining notes are on the crystal's structure and ground state.", "In our tests on five chlorides and bromides, the gap in r²SCAN with a U was up to 1.5 eV too narrow.", "r²SCAN+U+rVV10 can choose the wrong magnetic order, or give one to a crystal that really has none.", "A U can give moments to a compound with one d electron that really has none, as it does the metal SrVO₃, and VO₂, whose ions really pair."], "caution": "The crystal's structure or ground state is in some doubt; see the notes after the results.", "structure": {"cell": {"a": 9.472, "b": 13.666, "c": 6.376, "beta": 112.29}, "sites": [["K", "4e", 0, 0.2278, 0.25], ["Ti", "4e", 0, 0.5689, 0.25], ["Cl", "8f", 0.1512, 0.4364, 0.1663], ["Cl", "8f", 0.1741, 0.3151, 0.7164]], "relaxed_in": "r²SCAN+U+rVV10 (U = 1.4 eV on Ti)", "starting_structure": "a calculated one from the Alexandria database"}, "values": {"filled_shells": {"K 3p": {"electrons_per_atom": 6.0, "centre_eV": -13.0, "lower_mark_eV": -13.1, "upper_mark_eV": -12.9}, "Ti 3d": {"electrons_per_atom": 2.4, "centre_eV": -2.61, "lower_mark_eV": null, "upper_mark_eV": -0.1}, "Cl 3p": {"electrons_per_atom": 5.5, "centre_eV": -3.1, "lower_mark_eV": -4.4, "upper_mark_eV": -2.0}}, "shares_within_0.3_eV_of_the_valence_band_top_percent": {"Ti 3d": 77, "Cl 3p": 22, "the rest": 2}, "shares_within_0.3_eV_of_the_conduction_band_bottom_percent": {"Ti 3d": 88, "Cl 3p": 10, "the rest": 2}, "shares_of_the_highest_filled_state_percent": {"Ti 3d": 67, "Cl 3p": 32, "the rest": 1}, "shares_of_the_lowest_empty_state_percent": {"Ti 3d": 91, "Cl 3p": 6, "the rest": 3}, "other_spins_edge_below_the_valence_band_top_eV": 1.73, "other_spins_edge_above_the_conduction_band_bottom_eV": 0.65, "top_and_bottom_have_opposite_spins": false}, "ground_state": {"method": "r²SCAN+U+rVV10", "program": "our DFT code", "energy_above_hull_meV_per_atom": 44, "magnetic_order": "ferromagnetic", "kind_of_order_is_decided_in_this_method": false}, "notes_on_the_results": {"notes": ["Part of Ti 3d lies far down, among the s bands, which pull its lower mark down to −7.3 eV, so that isn't given as a value.", "The highest energy at which K 3p holds most of the states is −12.88 eV, and the next band begins 7.85 eV above that.", "The remaining notes are on the crystal's structure and ground state.", "The magnetic order is undecided, since the lowest states are too close to rank with confidence.", "The gap depends on the order: in r²SCAN+U+rVV10 and on the same k-points, another state, with opposed spins and no net moment, has a gap that is 0.05 eV wider.", "The electrons with a U may settle in several states, and this is the lowest that a search found in this cell."]}, "run_times": {"this_property": ["Our DFT code, r²SCAN+U+rVV10 single point with density of states (12 atoms, 80 k-points, 640-point k-mesh for the density of states, spin-polarised): 88 s on 16 vCPUs (Intel Xeon)."]}}